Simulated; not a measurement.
{"formula": "BaMgRu2Ge2", "space_group": "P4mm", "property": "orbital make-up of the electronic states", "method": {"name": "r²SCAN, with Löwdin's projections of the states", "program": "our DFT code", "known_error": "In our tests on 61 crystals, our DFT code and VASP agreed within 0.05 eV on a centre and 1 point on a share nine times in ten, but another choice of orbitals often changes a share by 10 to 60% of itself, and typically moves a centre by 0.1 eV, or by 0.3 for an early metal's d and 0.7 for a metal's p."}, "notes": ["Our DFT code projects the states on free atoms' orbitals, made orthogonal by Löwdin's method, and our own script averages over energy, so counts and shares are approximate.", "A shell's centre is the mean energy of the middle 80% of its filled states, over all its element's atoms, and its marks are the means around their 10% and 90% points. Its count includes its share of the bonds, so a formally empty shell has one too.", "Energies are from the Fermi level, and states are counted down to −12 eV, or −17 for Ba 5p, Ge 4s and Ge 4p. A shell may have gaps between its marks, so its centre is a mean and needn't be a level. Weight in a distant band can pull a mark far out, and the centre too.", "Densities of states are of both spins, and are converged to about 5%, except beside narrow peaks and in dips. Those at the Fermi level are averaged over about 0.1 eV, so beside a steep edge they take in its tail.", "The rest of the states lies in shells that aren't named, such as most elements' outer s, or in no orbital, as between the atoms. Most metals' empty p shells aren't projected on, so their neighbours' counts and shares take in part of that weight.", "The empty d shell of Ba is projected on for the shares, and not for the counts.", "The d shell of Ba is wide enough to take in part of the neighbours' states, so its weight at the Fermi level can be too high.", "These states are calculated without spin–orbit coupling, which would split Ba 5p."], "structure": {"cell": {"a": 4.349, "c": 6.988}, "sites": [["Ba", "1a", 0, 0, 0], ["Mg", "1b", 0.5, 0.5, 0.379], ["Ru", "2c", 0.5, 0, 0.6268], ["Ge", "1a", 0, 0, 0.4778], ["Ge", "1b", 0.5, 0.5, 0.8053]], "relaxed_in": "r²SCAN", "starting_structure": "a calculated one from the Open Quantum Materials Database"}, "values": {"filled_shells": {"Ba 5p": {"electrons_per_atom": 5.9, "centre_eV": -13.43, "lower_mark_eV": -13.6, "upper_mark_eV": -12.7}, "Ru 4d": {"electrons_per_atom": 7.7, "centre_eV": -2.07, "lower_mark_eV": -4.4, "upper_mark_eV": -0.5}, "Ge 4s": {"electrons_per_atom": 1.5, "centre_eV": -8.76, "lower_mark_eV": -9.8, "upper_mark_eV": -4.8}, "Ge 4p": {"electrons_per_atom": 3.1, "centre_eV": -3.0, "lower_mark_eV": -5.0, "upper_mark_eV": -0.8}}, "states_at_the_fermi_level_per_eV_per_atom": 0.51, "mean_states_per_eV_per_atom_in_ranges_from_the_fermi_level": {"−1.5 to 0 eV": 0.96, "−0.3 to 0 eV": 0.65, "0 to 0.3 eV": 0.25, "0 to 1.5 eV": 0.36}, "shares_at_the_fermi_level_percent": {"Ru 4d": 40, "Ge 4p": 21, "Ba 5d": 19, "Ge 4s": 3, "the rest": 17}, "states_at_the_fermi_level_per_eV_per_atom_of_its_element": {"Ba 5d": 0.58, "Ru 4d": 0.62, "Ge 4s": 0.044, "Ge 4p": 0.32}}, "ground_state": {"method": "r²SCAN", "program": "our DFT code", "energy_above_hull_meV_per_atom": 69, "magnetic_order": "none"}, "notes_on_the_results": {"notes": ["Within 1.5 eV of the Fermi level the density of states, per eV and atom and averaged over about 0.1 eV, is highest (1.33) at −1.15 eV. It stays above half of that from −1.53 to −0.23 eV, which reaches beyond those 1.5 eV. Within 1.5 eV of the Fermi level it is lowest (0.20) at +0.20 eV."]}, "run_times": {"this_property": ["Our DFT code, r²SCAN single point with density of states, 2 runs (6 atoms, 320 k-points, 2,250-point k-mesh for the density of states): 60 to 61 s each on 4 vCPUs (AMD EPYC).", "Of these, the runs added for the analysis of the shells (methods run: r²SCAN) used 4.1 vCPU-minutes.", "Of these, the runs added for the analysis of the Fermi level (methods run: r²SCAN) used 4.0 vCPU-minutes.", "A calculation may also rest on runs that weren't added for it."]}}